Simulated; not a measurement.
{"material": "amorphous SiO₂/largely crystalline HfO₂ with an oxide layer of 75% Pm and 25% Lu", "family": "dipole layers between amorphous silica and largely crystalline hafnia", "design": {"dopant": "Pm", "codopant": "Lu", "share": 25}, "added_cations_1e14_per_cm2": {"Lu": 1.81, "Pm": 5.44}, "method": "Learned potentials made this structure. NEP89 quenched the two films, and PET-MAD relaxed them, and then, with every mass set to 25 u, melted the middle of the stack at 5000 K, held it at 3200 K for 4.5 ps, cooled it to 1400 K in 9 ps and then to 100 K, and relaxed it. r²SCAN in our DFT code at 500 eV (PAW, Γ point, dipole correction) then relaxed it for up to 12 steps, towards 0.12 eV/Å. Atoms tagged 0 stayed where the potentials put them, and those tagged 2 moved as one body. The undoped stacks' and crystalline oxides' values were calculated beforehand in our DFT code, with the same PAW files. A threshold shift is the vacuum step of a blank, which is the same stack with a layer of HfO₂, less this stack's. The learned potential is poor for open 4f shells, so it melted La in place of Pm, and only the DFT relaxation tells the two apart. There Pm is trivalent, with its 4f electrons held in the core, so their levels are left out of the gap.", "check_against_measurements": "This method missed its check: for six elements, differences between mean shifts were 0.32 V off, where 0.25 was allowed and predicting no change gives 0.44. That supports a large change's direction, and not its size. The other quantities are unchecked. No measured shift was compared for Lu. No measured shift was compared for Pm.", "limits": "There is no silicon channel, gate metal or fixed charge, and the layer was put at the interface by hand. The potentials have no explicit long-range electrostatics. PET-MAD's energies favour large dipoles more than r²SCAN's do, so it probably exaggerates differences between layers. The slab's free faces can set its gap. The melt's height is fixed by an assumed volume for each oxide, which the added thickness mostly repeats.", "note": "This is one small glass. Its step scatters from glass to glass by 0.6 to 1.2 V, depending on the layer, so only the mean of many is a prediction. A state's shares are as our DFT code divides it among the atoms, and another division would give other shares.", "caution": "Some of these results are doubtful; see the notes after them.", "zero_of_the_shifts": "The blank only adds HfO₂ to HfO₂, which should shift nothing, yet its vacuum step lies 0.26 ± 0.05 V from that of the stack with no layer, for an unknown cause. So the zero of these shifts is unsure by about that much, and those from the blank were mostly more negative than the measured ones.", "threshold_shift_of_all_cells_V": {"mean": -0.465, "standard_error": 0.071, "cells": 128, "mean_from_the_stack_with_no_layer": -0.201}, "r2SCAN": {"vacuum_step_hafnia_less_silica_eV": -0.647, "slab_gap_eV": 3.802, "highest_filled_state_shares": {"Si": 0.0, "O": 0.94, "Hf": 0.04, "Pm": 0.01, "Lu": 0.0}, "lowest_empty_state_shares": {"Si": 0.4, "O": 0.58, "Hf": 0.0, "Pm": 0.02, "Lu": 0.0}, "threshold_shift_V": -0.757, "largest_force_left_eV_per_angstrom": 0.105, "dopants": {"Lu": {"effective_coordination_number": 5.67, "oxygen_bond_angstrom": 2.247, "share_of_its_oxygens_on_Si": 0.4, "share_of_its_oxygens_on_Hf": 0.6}, "Pm": {"effective_coordination_number": 5.15, "oxygen_bond_angstrom": 2.359, "share_of_its_oxygens_on_Si": 0.54, "share_of_its_oxygens_on_Hf": 0.43}}, "Si_O_Si_bridges": 41, "oxygens_on_one_Si": 13, "O_O_bonds": 0}, "structure_from_the_learned_potentials": {"cell_angstrom": [10.5, 10.5, 29.0], "elements": "Si O Si O O Si Si O Si O O O O Si O Si O O O O Si O Si O O Si Si Si O O O O Si O O Si O O O Si O O O Si O Si O O O O O O O Si Si O O O O O O O Si Si Si O Si O O Si O O O Hf O O O Hf Hf O Hf O O O O O O O O O O Hf O O O Hf O O O Hf O O O O O Hf O O O Hf O Hf O Hf Hf O Hf O O O O O Hf Hf O Hf Hf O O O Hf O Hf Hf O O Hf O O O Hf O Hf Hf O Pm O O O Pm O O O O Lu O O Pm O Pm Pm O Pm Lu", "tags": "00001100011011111111101000011110101011010100110101001100111000000000110012211121221212212221111111212211222122122122121112221111221221122122211111111111111111111111", "positions_angstrom": [[4.75, 7.036, 8.513], [2.42, 5.132, 5.767], [0.911, 1.338, 6.032], [9.968, 1.146, 5.263], [9.139, 9.335, 11.574], [7.232, 5.538, 9.164], [4.015, 5.354, 6.145], [6.361, 6.863, 8.723], [9.177, 10.267, 5.696], [0.976, 0.081, 11.788], [5.046, 6.639, 14.842], [8.077, 5.046, 7.866], [8.568, 3.839, 11.942], [4.575, 0.717, 10.396], [6.259, 4.584, 9.966], [9.994, 0.294, 11.27], [2.555, 4.097, 10.466], [3.174, 7.746, 12.357], [4.246, 0.824, 8.83], [0.83, 8.726, 9.915], [1.486, 4.583, 9.338], [4.184, 5.686, 7.754], [4.342, 8.195, 11.337], [8.884, 2.545, 7.978], [4.571, 6.675, 5.357], [6.017, 2.934, 6.12], [1.333, 4.062, 6.361], [8.355, 10.075, 12.861], [3.99, 7.447, 9.877], [9.803, 4.079, 14.196], [4.295, 9.838, 11.161], [9.097, 10.41, 7.336], [8.299, 3.672, 13.601], [2.568, 8.235, 5.376], [3.98, 1.878, 11.35], [8.727, 3.839, 7.004], [9.71, 6.844, 14.295], [6.252, 1.007, 10.073], [7.56, 3.459, 5.915], [10.469, 5.517, 13.754], [10.188, 4.301, 6.367], [7.264, 4.871, 13.925], [1.618, 2.688, 5.526], [0.97, 7.788, 8.729], [1.346, 6.239, 8.986], [9.089, 8.051, 15.172], [4.386, 8.223, 7.453], [9.075, 1.019, 12.441], [6.209, 0.022, 7.372], [9.717, 0.845, 9.782], [0.701, 8.116, 7.194], [10.209, 9.089, 5.175], [10.498, 4.236, 9.953], [3.136, 3.273, 11.813], [6.171, 10.5, 5.742], [0.667, 1.459, 7.632], [8.442, 5.91, 10.276], [4.322, 4.057, 12.573], [5.78, 7.71, 11.78], [5.818, 1.536, 5.28], [7.659, 10.104, 5.166], [1.819, 3.884, 7.882], [4.148, 8.184, 5.83], [5.887, 1.155, 8.481], [1.2, 8.951, 5.89], [4.926, 4.071, 5.727], [9.696, 1.158, 8.222], [5.078, 9.391, 5.24], [10.346, 5.748, 12.117], [9.456, 4.882, 11.036], [1.77, 10.483, 5.902], [5.759, 2.565, 7.69], [4.576, 0.447, 18.856], [4.325, 2.565, 23.41], [0.325, 9.569, 21.822], [1.044, 3.116, 17.794], [3.817, 5.794, 19.005], [5.809, 9.568, 19.656], [6.991, 7.815, 22.307], [0.068, 0.99, 15.71], [4.328, 6.064, 23.409], [3.182, 0.816, 23.832], [8.95, 2.452, 18.706], [5.624, 7.814, 23.779], [1.42, 6.213, 18.123], [0.327, 6.067, 21.821], [5.576, 9.568, 21.823], [3.704, 7.983, 16.782], [0.372, 4.315, 23.776], [8.101, 2.565, 22.018], [8.104, 6.065, 22.016], [4.501, 1.27, 16.907], [6.928, 7.774, 20.137], [9.966, 8.495, 16.464], [4.432, 8.084, 19.691], [5.602, 6.236, 19.693], [6.299, 2.199, 17.747], [1.083, 0.92, 20.114], [8.432, 4.315, 23.829], [0.092, 6.154, 19.679], [5.573, 2.566, 21.823], [3.184, 7.816, 23.831], [3.948, 2.944, 18.512], [1.595, 9.306, 18.086], [0.322, 2.564, 21.819], [9.577, 2.564, 23.406], [3.181, 4.316, 23.834], [2.684, 0.813, 16.185], [5.623, 4.314, 23.779], [9.58, 9.564, 23.41], [6.768, 0.8, 20.23], [9.576, 6.064, 23.407], [0.375, 0.816, 23.778], [8.101, 4.436, 18.456], [1.74, 4.315, 22.306], [2.854, 9.566, 22.019], [2.572, 4.382, 18.176], [5.576, 6.065, 21.822], [6.65, 9.064, 17.874], [9.592, 7.93, 19.797], [1.569, 7.838, 20.218], [8.434, 0.817, 23.834], [4.327, 9.566, 23.408], [6.99, 0.815, 22.308], [9.119, 6.168, 18.141], [0.332, 9.588, 19.669], [8.493, 8.164, 18.059], [8.047, 3.838, 16.591], [2.851, 2.566, 22.021], [2.854, 6.064, 22.019], [5.565, 2.332, 19.583], [5.624, 0.817, 23.781], [1.74, 0.815, 22.304], [2.832, 7.651, 18.558], [6.541, 4.228, 20.026], [8.102, 9.566, 22.025], [1.742, 7.815, 22.305], [5.469, 0.046, 15.647], [8.433, 7.812, 23.833], [0.374, 7.817, 23.778], [6.99, 4.315, 22.305], [1.562, 4.33, 20.127], [1.191, 9.924, 16.175], [0.202, 2.751, 19.627], [7.621, 2.341, 14.197], [8.451, 1.516, 16.696], [6.801, 10.161, 13.087], [9.059, 9.337, 14.162], [4.63, 2.628, 15.405], [1.013, 8.437, 12.44], [1.473, 5.482, 14.208], [3.097, 4.812, 16.283], [6.471, 5.781, 17.956], [9.514, 4.474, 19.99], [5.67, 8.429, 15.958], [2.047, 2.817, 12.896], [7.704, 7.697, 15.903], [1.669, 2.873, 15.131], [9.311, 10.032, 18.434], [5.985, 5.527, 12.073], [5.84, 4.652, 15.891], [1.713, 8.647, 14.754], [5.513, 1.432, 13.612], [2.969, 6.738, 15.112]]}, "structure_after_r2SCAN": {"cell_angstrom": [10.5, 10.5, 29.0], "elements": "Si O Si O O Si Si O Si O O O O Si O Si O O O O Si O Si O O Si Si Si O O O O Si O O Si O O O Si O O O Si O Si O O O O O O O Si Si O O O O O O O Si Si Si O Si O O Si O O O Hf O O O Hf Hf O Hf O O O O O O O O O O Hf O O O Hf O O O Hf O O O O O Hf O O O Hf O Hf O Hf Hf O Hf O O O O O Hf Hf O Hf Hf O O O Hf O Hf Hf O O Hf O O O Hf O Hf Hf O Pm O O O Pm O O O O Lu O O Pm O Pm Pm O Pm Lu", "tags": "00001100011011111111101000011110101011010100110101001100111000000000110012211121221212212221111111212211222122122122121112221111221221122122211111111111111111111111", "positions_angstrom": [[4.75, 7.036, 8.513], [2.42, 5.132, 5.767], [0.911, 1.338, 6.032], [9.968, 1.146, 5.263], [9.046, 9.401, 11.614], [7.335, 5.616, 9.197], [4.015, 5.354, 6.145], [6.361, 6.863, 8.723], [9.177, 10.267, 5.696], [0.716, 0.42, 11.79], [5.444, 7.19, 14.433], [8.077, 5.046, 7.866], [8.862, 4.069, 11.95], [4.532, 0.79, 10.384], [6.458, 4.709, 10.144], [9.731, 0.436, 11.258], [2.762, 4.205, 10.357], [3.212, 7.843, 12.352], [4.226, 0.925, 8.813], [0.861, 8.752, 9.904], [1.606, 4.64, 9.313], [4.184, 5.686, 7.754], [4.305, 8.298, 11.242], [8.884, 2.545, 7.978], [4.571, 6.675, 5.357], [6.017, 2.934, 6.12], [1.333, 4.062, 6.361], [8.211, 10.16, 12.86], [3.946, 7.43, 9.855], [10.038, 4.595, 14.15], [4.056, 9.902, 11.021], [9.097, 10.41, 7.336], [8.555, 4.091, 13.589], [2.568, 8.235, 5.376], [4.07, 1.96, 11.397], [8.727, 3.839, 7.004], [10.026, 7.398, 14.081], [6.225, 0.962, 10.076], [7.56, 3.459, 5.915], [10.722, 5.988, 13.629], [10.188, 4.301, 6.367], [7.448, 5.253, 13.737], [1.618, 2.688, 5.526], [0.97, 7.788, 8.729], [1.431, 6.272, 8.929], [9.429, 8.553, 15.072], [4.386, 8.223, 7.453], [8.581, 1.14, 12.214], [6.209, 0.022, 7.372], [9.553, 0.833, 9.74], [0.701, 8.116, 7.194], [10.209, 9.089, 5.175], [10.645, 4.332, 9.976], [3.323, 3.452, 11.744], [6.171, 10.5, 5.742], [0.667, 1.459, 7.632], [8.632, 6.09, 10.166], [4.603, 4.187, 12.4], [5.812, 7.973, 11.56], [5.818, 1.536, 5.28], [7.659, 10.104, 5.166], [1.819, 3.884, 7.882], [4.148, 8.184, 5.83], [5.887, 1.155, 8.481], [1.2, 8.951, 5.89], [4.926, 4.071, 5.727], [9.696, 1.158, 8.222], [5.078, 9.391, 5.24], [10.545, 6.097, 11.99], [9.651, 5.119, 10.995], [1.77, 10.483, 5.902], [5.759, 2.565, 7.69], [4.88, 1.276, 18.57], [4.762, 3.419, 23.004], [0.761, 10.423, 21.416], [1.434, 3.96, 17.397], [4.195, 6.61, 18.688], [6.2, 10.438, 19.218], [7.428, 8.669, 21.902], [0.25, 1.709, 15.471], [4.764, 6.918, 23.003], [3.618, 1.67, 23.426], [9.358, 3.236, 18.403], [6.06, 8.668, 23.374], [1.826, 7.037, 17.701], [0.764, 6.921, 21.416], [6.012, 10.422, 21.418], [4.115, 8.692, 16.302], [0.809, 5.169, 23.371], [8.538, 3.419, 21.613], [8.54, 6.92, 21.611], [4.702, 2.063, 16.62], [7.388, 8.631, 19.659], [10.354, 9.106, 16.265], [4.878, 8.913, 19.21], [5.987, 7.07, 19.303], [6.61, 2.982, 17.413], [1.523, 1.748, 19.711], [8.868, 5.17, 23.424], [0.521, 6.964, 19.293], [6.009, 3.42, 21.417], [3.62, 8.67, 23.425], [4.283, 3.744, 18.171], [2.02, 10.116, 17.672], [0.758, 3.418, 21.413], [10.013, 3.418, 23.001], [3.617, 5.17, 23.429], [2.896, 1.596, 15.836], [6.059, 5.168, 23.374], [10.016, 10.418, 23.004], [7.165, 1.647, 19.824], [10.013, 6.918, 23.001], [0.812, 1.67, 23.373], [8.501, 5.219, 18.113], [2.176, 5.17, 21.9], [3.29, 10.42, 21.614], [2.977, 5.226, 17.795], [6.012, 6.919, 21.416], [7.09, 10.047, 17.432], [10.048, 8.752, 19.486], [2.03, 8.678, 19.804], [8.87, 1.671, 23.428], [4.764, 10.42, 23.003], [7.426, 1.67, 21.903], [9.488, 6.968, 17.85], [0.779, 10.408, 19.273], [8.804, 8.943, 17.874], [8.377, 4.553, 16.297], [3.287, 3.42, 21.615], [3.291, 6.918, 21.614], [5.91, 3.167, 19.236], [6.06, 1.671, 23.375], [2.176, 1.669, 21.899], [3.254, 8.465, 18.102], [6.954, 5.048, 19.667], [8.538, 10.42, 21.62], [2.178, 8.669, 21.9], [5.64, 0.792, 15.438], [8.869, 8.667, 23.428], [0.811, 8.671, 23.372], [7.426, 5.169, 21.9], [1.979, 5.177, 19.736], [1.429, 10.644, 15.804], [0.626, 3.572, 19.247], [7.969, 2.736, 14.216], [8.68, 2.146, 16.589], [6.716, 10.112, 13.39], [9.251, 9.837, 14.088], [5.052, 3.342, 15.118], [1.07, 8.829, 12.338], [1.707, 5.951, 14.136], [3.63, 5.574, 15.964], [6.827, 6.535, 17.609], [9.949, 5.277, 19.632], [6.088, 9.151, 15.414], [2.183, 3.199, 12.814], [8.039, 8.21, 15.778], [1.746, 3.487, 14.991], [9.706, 10.833, 18.083], [6.052, 5.856, 12.078], [6.123, 5.345, 15.707], [1.925, 9.324, 14.407], [5.886, 2.019, 13.52], [3.337, 7.369, 14.687]]}, "notes_on_the_results": {"known_limit": "Where our DFT code holds a lanthanide's 4f shell in the core, it uses pslibrary's PAW files with an added f projector. That projector was set by agreement with VASP, so a repeat in VASP isn't wholly independent. "}, "run_times": ["melt and quench of 2 cells with the learned potential PET-MAD, 64 runs (164 atoms): 3,929 to 6,379 s each on 4 vCPUs (AMD EPYC).", "r²SCAN relaxation in our DFT code, 128 runs (164 atoms): 197 to 1,053 s each on 16 vCPUs (AMD EPYC, Intel Xeon).", "HSE06 single point in our DFT code, 4 runs (164 atoms): 778 to 956 s each on 16 vCPUs (AMD EPYC, Intel Xeon)."]}